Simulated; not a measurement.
{"formula": "GaSb", "space_group": "F-43m", "property": "a dopant's or impurity's charge states, levels and formation energy", "of": {"defect": "F on Sb's site"}, "series": ["Guests on Sb's site in GaSb (F-43m)", "F on Sb's site in different crystals"], "results": {"r²SCAN+rVV10": {"method": {"name": "r²SCAN+rVV10 supercell at one k-point, searched from several starting structures in PBEsol, corrected for its size, and set against HSE06's band edges, with the energies of the states that are stable or nearly so from a larger supercell of 128 atoms at four k-points", "program": "VASP 6.6.1 for the supercells and the alignment of the band edges, and our DFT code for the host's permittivities, gap in HSE06 and competing phases, with our own scripts for the search, the relaxations and the size correction", "known_error": "As it's run here, against 16 measured levels of s and p elements on a site (12 in Si or Ge), this method was 0.09 eV off on average, or 7% of the gap (34% at worst), where guessing mid-gap is 31% off. That passed our mark. It gave no value for 2 more. The tests of the method as it's run here weren't blind: the calculation, and our rules for which values count, were refined after results on those cases had been seen, though nothing was fitted to them. Formation energies were checked only for 8 interstitial 3d metals in Si, and were 0.43 eV (16%) from measured ones on average, and mostly too low.", "formation_energies": "They are VASP's, all raised by 0.06 eV, which is our DFT code's difference from it on single points at a charge of −2, each with its own elements. That is because VASP's PAW files here are lighter."}, "values": {"host_band_gap_in_HSE06_eV": 0.88, "stable_charges": [0, -2], "transition_levels": [{"charges": "0/-2", "above_valence_band_eV": 0.43, "below_conduction_band_eV": 0.45}], "formation_energy_with_fermi_level_at_valence_band_top_eV": {"+1": 2.85, "0": 2.52, "-2": 3.38, "-3": 4.78, "-4": 5.63}, "formation_energy_with_fermi_level_in_mid_gap_eV": 2.5, "growth_for_these_energies": {"favours_the_defect": "most", "chemical_potentials_from_elements_at_0_K_eV": {"F": -3.93, "Sb": -0.42}, "in_equilibrium_with": ["elemental Ga", "solid GaF₃ from the Materials Project"]}}, "bader_charges": {"method": "Bader's partition of r²SCAN+rVV10's density in our DFT code, on VASP's structures and spins, in units of e. They are usually much smaller than formal charges.", "by_the_cell's_charge": {"0": {"guest": -0.82, "atom_that_it_replaces": -0.37, "nearest_neighbours": [{"element": "Ga", "count": 2, "mean_charge": 0.68, "in_the_perfect_crystal": 0.37}]}, "−2": {"guest": -0.82, "atom_that_it_replaces": -0.37, "nearest_neighbours": [{"element": "Ga", "count": 2, "mean_charge": 0.57, "in_the_perfect_crystal": 0.37}]}}}, "second_code": {"method": "Our DFT code repeated the stable states in r²SCAN+rVV10 as single points on VASP's structures and spins, with its own PAW files and its own energies of the elements. It then searched each for a lower electronic state, with the spin free and the atoms held. The structures, the band edges, any change in a larger supercell and any hydrogen-like estimate are taken from the first calculation, so those aren't checked.", "levels_above_valence_band": {"(0/−2)": {"VASP_eV": 0.43, "dft_eV": 0.43, "difference_as_percent_of_the_gap": 0.1}}, "formation_energy_from_the_elements_in_mid_gap": {"VASP_eV": -1.07, "dft_eV": -1.01, "difference_as_percent": 5.4}, "search_by_charge": {"0": "It found no state more than 0.05 eV lower.", "−2": "It found no state more than 0.05 eV lower."}}}, "HSE06": {"method": {"name": "HSE06 supercell at one k-point, with the atoms relaxed from where r²SCAN+rVV10 left them after a search in PBEsol, and corrected for its size, with r²SCAN+rVV10's changes of energy in a larger supercell of 128 atoms at four k-points", "program": "Our DFT code, after the semilocal runs in VASP 6.6.1, with our own scripts for the search, the relaxations and the size correction", "known_error": "As it's run here, against 18 measured levels of s and p elements on a site (13 in Si or Ge), this method was 0.08 eV off on average, or 9% of the gap (36% at worst), and mostly too high, where guessing mid-gap is 32% off. That passed our mark. The tests of the method as it's run here weren't blind: the calculation, and our rules for which values count, were refined after results on those cases had been seen, though nothing was fitted to them."}, "values": {"host_band_gap_eV": 0.88, "stable_charges": [2, 0, -2], "transition_levels": [{"charges": "+2/0", "above_valence_band_eV": 0.07, "below_conduction_band_eV": 0.81}, {"charges": "0/-2", "above_valence_band_eV": 0.45, "below_conduction_band_eV": 0.43}]}}, "DD-RSH-CAM": {"method": {"name": "DD-RSH-CAM supercell at one k-point, with the atoms relaxed from where r²SCAN+rVV10 left them after a search in PBEsol, and corrected for its size, with r²SCAN+rVV10's changes of energy in a larger supercell of 128 atoms at four k-points", "program": "Our DFT code, after the semilocal runs in VASP 6.6.1, with our own scripts for the search, the relaxations and the size correction", "known_error": "As it's run here, against 16 measured levels of s and p elements on a site (13 in Si or Ge), this method was 0.10 eV off on average, or 10% of the gap (42% at worst), and mostly too high, where guessing mid-gap is 31% off. That passed our mark. It gave no value for 2 more. The tests of the method as it's run here weren't blind: the calculation, and our rules for which values count, were refined after results on those cases had been seen, though nothing was fitted to them."}, "values": {"host_band_gap_eV": 1.01, "stable_charges": [0, -2], "transition_levels": [{"charges": "0/-2", "above_valence_band_eV": 0.47, "below_conduction_band_eV": 0.55}]}}}, "formation_energy_from_the_elements_in_mid_gap": {"about": "The guest comes from its element at 0 K, and any atom that it replaces returns to its own, so no compound limits their chemical potentials. The Fermi level is in the middle of HSE06's gap, and each method has its own lowest charge there. The elements have r²SCAN's structures and magnetic orders in each method, but for weak moments and moves worth under 0.05 eV, and any change that r²SCAN found in a larger supercell is added in each. Unless it's noted otherwise, the r²SCAN and rev-vdW-DF2 values are VASP's, shifted by our DFT code's difference from it on single points in r²SCAN. The HSE06 value comes from the same code and supercells as its levels, with no dispersion forces. The rev-vdW-DF2 value comes from single points in VASP on r²SCAN's structures and spins, at each charge within 0.5 eV of the lowest in r²SCAN. HSE06's and rev-vdW-DF2's formation energies haven't been checked against measurements. The charge in mid-gap is −2 in r²SCAN+rVV10, 0 in HSE06, −2 in rev-vdW-DF2.", "r²SCAN+rVV10": {"program": "VASP, shifted towards our DFT code", "charge": -2, "energy_eV": -1.01}, "HSE06": {"program": "our DFT code", "charge": 0, "energy_eV": -0.8, "by_charge_with_fermi_level_at_valence_band_top_eV": {"+2": -0.93, "0": -0.8, "−2": 0.1}}, "rev-vdW-DF2": {"program": "VASP, shifted towards our DFT code", "charge": -2, "energy_eV": -1.59}, "agreement": {"on_the_sign": "they agree", "spread_eV": 0.79, "spread_as_percent_of_the_mean_size": 70}}, "explaining_quantities": {"about": "These are for the first supercell, and the charges that came out stable, except those whose energy is only an estimate. Each functional relaxes from the last one's structure, and stops once it's predicted to gain under 8 meV more (16 in r²SCAN, after its first step), so distances may be a few hundredths of an Å off its own minimum, or still the last one's. One k-point can split bonds that should be equal, by as much as 6% for a soft centre in a narrow gap, and so a splitting of that size doesn't show a real distortion. A guest's move off its site may be false too. Orbitals are Kohn–Sham ones at the supercell's one k-point, which misses the band edges, and count from that functional's own valence-band top with no correction for the cell's charge, so they aren't transition levels. The nearest atoms needn't all be bonded.", "host_band_edges_on_r²SCAN+rVV10's_structure_with_the_mean_potentials_aligned": {"r²SCAN+rVV10": {"valence_band_top_eV": 0.0, "conduction_band_bottom_eV": 0.5}, "HSE06": {"valence_band_top_eV": -0.2, "conduction_band_bottom_eV": 0.67}}, "host_static_permittivity_in_r²SCAN_principal_values": [16.3, 16.3, 16.3], "r²SCAN+rVV10": {"moments_and_shares": "within VASP's atomic spheres", "nearest_atoms_of_the_replaced_atom_Å": {"Ga": [2.64, 2.64, 2.64, 2.64]}, "by_charge": {"0": {"nearest_atoms_Å": {"Ga": [2.04, 2.08, 3.11, 3.19]}, "largest_move_of_a_host_atom_Å": 0.54, "the_cell's_moment_μB": 0, "highest_filled_orbital": {"percent_on_the_guest": 0}, "lowest_empty_orbital": {"eV": 0.93, "percent_on_the_guest": 1}}, "-2": {"nearest_atoms_Å": {"Ga": [1.92, 2.04, 3.07, 3.3]}, "guest_off_its_site_Å": 1.25, "largest_move_of_a_host_atom_Å": 2.49, "the_cell's_moment_μB": 0, "highest_filled_orbital": {"eV": -0.21, "percent_on_the_guest": 0}, "lowest_empty_orbital": {"eV": 0.98, "percent_on_the_guest": 2}}}}, "HSE06": {"moments_and_shares": "Hirshfeld's and Voronoi's, in our DFT code", "nearest_atoms_of_the_replaced_atom_Å": {"Ga": [2.64, 2.64, 2.64, 2.64]}, "by_charge": {"+2": {"nearest_atoms_Å": {"Ga": [2.04, 2.06], "Sb": [3.68, 3.68]}, "guest_off_its_site_Å": 0.98, "largest_move_of_a_host_atom_Å": 0.56, "the_cell's_moment_μB": 0, "highest_filled_orbital": {"eV": -0.38, "percent_on_the_guest": 0}, "lowest_empty_orbital": {"eV": 0.87, "percent_on_the_guest": 8}}, "0": {"nearest_atoms_Å": {"Ga": [2.04, 2.08, 3.14, 3.21]}, "largest_move_of_a_host_atom_Å": 0.55, "the_cell's_moment_μB": 0, "highest_filled_orbital": {"eV": -0.33, "percent_on_the_guest": 0}, "lowest_empty_orbital": {"eV": 1.29, "percent_on_the_guest": 2}}, "-2": {"nearest_atoms_Å": {"Ga": [1.91, 2.04, 3.11, 3.31]}, "guest_off_its_site_Å": 1.24, "largest_move_of_a_host_atom_Å": 2.5, "the_cell's_moment_μB": 0, "highest_filled_orbital": {"eV": -0.26, "percent_on_the_guest": 0}, "lowest_empty_orbital": {"eV": 1.34, "percent_on_the_guest": 3}}}}, "DD-RSH-CAM": {"moments_and_shares": "Hirshfeld's and Voronoi's, in our DFT code", "nearest_atoms_of_the_replaced_atom_Å": {"Ga": [2.64, 2.64, 2.64, 2.64]}, "by_charge": {"0": {"nearest_atoms_Å": {"Ga": [1.99, 2.03, 3.18, 3.2]}, "guest_off_its_site_Å": 1.24, "largest_move_of_a_host_atom_Å": 0.61, "the_cell's_moment_μB": 0, "highest_filled_orbital": {"percent_on_the_guest": 0}, "lowest_empty_orbital": {"eV": 1.3, "percent_on_the_guest": 2}}, "-2": {"nearest_atoms_Å": {"Ga": [1.9, 2.02, 3.1, 3.3]}, "guest_off_its_site_Å": 1.24, "largest_move_of_a_host_atom_Å": 2.45, "the_cell's_moment_μB": 0, "highest_filled_orbital": {"eV": -0.23, "percent_on_the_guest": 0}, "lowest_empty_orbital": {"eV": 1.28, "percent_on_the_guest": 3}}}}}, "structure": {"host": {"relaxed_in": "r²SCAN+rVV10", "relaxed_by": "our DFT code", "cell": {"a": 6.105}, "sites": [["Ga", "4a", 0, 0, 0], ["Sb", "4c", 0.25, 0.25, 0.25]], "starting_structure": "a calculated one from the Materials Project"}, "defect_in_r²SCAN+rVV10": {"supercell_vectors_Å": [[9.157, 0.0, -9.157], [0.0, 9.157, -9.157], [9.157, 9.157, 0.0]], "the_16_nearest_atoms_from_the_guest_by_charge_Å": {"0": [["Ga", -1.4, -0.56, -1.37], ["Ga", 1.4, -0.56, 1.43], ["Ga", 1.14, 2.67, -1.12], ["Ga", -1.2, 2.7, 1.21], ["Sb", 0.06, -1.97, -3.04], ["Sb", 3.06, -1.96, -0.05], ["Sb", -3.07, -1.96, 0.1], ["Sb", -0.08, -1.96, 3.08], ["Ga", 1.55, -3.54, -1.53], ["Ga", -1.56, -3.54, 1.58], ["Sb", 2.88, 1.27, -2.87], ["Sb", -2.93, 1.12, -2.9], ["Sb", -2.91, 1.27, 2.92], ["Sb", 2.94, 1.11, 2.97], ["Ga", 1.55, -0.33, -4.5], ["Ga", 4.51, -0.31, -1.54]], "-2": [["Ga", -1.11, 1.3, 0.87], ["Ga", 1.15, -0.89, -1.43], ["Ga", 2.36, -1.9, 0.47], ["Ga", -0.77, -1.86, -2.61], ["Sb", -2.56, -0.4, 2.28], ["Sb", 0.72, 2.67, 2.13], ["Sb", -2.36, 2.61, -1.0], ["Sb", 0.73, -3.39, 2.02], ["Ga", -0.83, -1.92, 3.59], ["Sb", -2.32, -3.4, -1.01], ["Sb", 3.79, -0.39, 2.07], ["Ga", -3.87, -1.93, 0.55], ["Ga", 2.22, 1.08, 3.62], ["Sb", 3.47, 2.43, -1.18], ["Sb", 0.89, 2.47, -3.77], ["Ga", 2.27, 4.11, 0.49]]}}}, "notes": {"on all the methods": ["Charges from +2 to −4 were calculated, in a supercell of 54 atoms whose images lie 12.9 Å apart. There, at one mean-value k-point, away from Γ, VASP relaxed 116 defect structures with PBEsol, and then, with r²SCAN+rVV10, the best at each charge that the defect held. A relaxation stops, often at its first step in the second functional, once it is predicted to gain under 4 meV more in the first or 8 meV in the second (16 after its first step), and that gain is counted. One that runs out of steps may have up to 50 meV left. The size correction (after Kumagai and Oba) uses a static permittivity of 16.3. Across a direct gap of only 0.53 eV that permittivity may be too large, and so the correction too small. Of the structures in PBEsol, 72 began from random distortions, at charges of +2, +1, 0, −2, −3 and −4, and nine of these came to no usable end. Where PBEsol left other forms near the best there, the lowest few were relaxed in r²SCAN+rVV10 too. Last, eleven in PBEsol began from the best structure of a nearby charge. That stage, with its finds carried to nearby charges, lowered the first supercell's own state by 0.22 eV at −2, 0.35 eV at −3 and 0.48 eV at −4.", "Only the nearest neighbours are listed, so longer bonds may be left out.", "Every value leaves out spin–orbit coupling, which in r²SCAN+rVV10 narrows the host's gap by 0.22 eV (42%).", "The host was relaxed with its symmetry kept. On a coarser k-mesh that both codes took, VASP's gap with the supercell's PAW files differs from our DFT code's in HSE06 by +0.007 eV (+0.8%), and in DD-RSH-CAM by +0.060 eV (+5.9%). The conduction-band bottom is set by our DFT code's gap, so depths below it from VASP's cells would change by as much against VASP's own.", "DD-RSH-CAM's share of exact exchange comes from the electronic permittivity in r²SCAN, and wasn't made self-consistent. Fitted to the screening in the random-phase approximation on r²SCAN's bands, its inverse range is 1.16 Å⁻¹.", "The search can still miss a lower structure. In 91 settled defects of a random sample, twelve further random starting structures at each charge that they held lowered the least energy at some Fermi level by over 0.1 eV in 11, in r²SCAN's first supercell. The median of those falls was 0.4 eV (17% of the gap), and the largest 1.9 eV. Counting unstable charges too, 27 of 424 states fell by over 0.1 eV. This record's values include no such further random structures.", "At a charge of −2, −3 and −4, the stage with random starts replaced the search's earlier state, for a gain of under 0.5 eV. That earlier state didn't go on to any larger supercell or hybrid, where it could be the lower. ", "To scale any error here, 0.1 eV is 11% of this crystal's gap in HSE06. The tests and other runs of ours that the methods' notes cite mostly used earlier builds of the programs."], "on r²SCAN+rVV10": ["Aligned by the mean electrostatic potential, HSE06's valence-band top lies 0.20 eV below r²SCAN+rVV10's, and its conduction-band bottom 0.18 eV above r²SCAN+rVV10's, whose gap is 0.50 eV with the supercell's settings. Unless it is said below, a deep level stays put while those edges move, so its depth changes by that edge's shift.", "With r²SCAN+rVV10, VASP also relaxed the states that are stable or nearly so in a larger supercell, of 128 atoms whose images lie 17.3 Å apart, and corrected them likewise. That changed their energies by +0.11 eV at +1, +0.02 eV at 0, +0.03 eV at −1, +0.30 eV at −2 and +0.61 eV at −4. In that cell they and the perfect crystal were last relaxed with four k-points in place of one, which by itself changed their energies by up to 0.30 eV, except that a state with a trapped or a widely spread carrier kept one, and takes that change from a state without it. The results include those changes, while the structures are the first cell's. Any other charge takes the change of the nearest one that was repeated. Counting from the valence-band top, the first cell alone gave (0/−2) at 0.29 eV. A still larger cell might move (0/−2) and the formation energy by up to as much again, either way.", "The level (0/−2) takes more than one electron at once (negative U), and there the charge −1 lies 0.37 eV higher by a hydrogen-like estimate. No positive state was found to be stable in the gap (though the crossing (+1/0) lies only 0.33 eV inside the valence band).", "At a charge of 0, it has 2 Ga at 2.04 to 2.08 Å, where Sb had 4 Ga at 2.64 Å (of which 2 Ga are now 3.11 to 3.19 Å away), and lies 1.2 Å off the site. At a charge of −2, it has 2 Ga at 1.92 to 2.04 Å, where Sb had 4 Ga at 2.64 Å (of which 2 Ga are now 3.07 to 3.30 Å away), and lies 1.2 Å off the site, and one Ga atom has moved 2.5 Å towards the defect's site.", "At a charge of +2 it or the atoms near it can rearrange, but the best such structure that was found misses being stable by 0.48 eV where it comes nearest: it has 2 Ga at 2.05 Å, where Sb had 4 Ga at 2.64 Å (of which 2 Ga are now 3.86 Å away), and lies 1.0 Å off the site.", "These numbers aren't settled, and are only for information. With the Fermi level at the valence-band top, the formation energy came out at 3.00 eV at a charge of +2.", "F₂ is taken as no richer than at 1000 K and 1 bar, and all else is at 0 K.", "At a charge of +1 and −3, where it isn't stable, the last carriers may be the band's own, which only so small a cell holds near the defect. The size correction reaches 2.2 eV in the first supercell, so the energy at a charge of −4 is less sure.", "The chemical potentials rest on energies at 0 K in r²SCAN+rVV10, by our DFT code, of the elements, the host and any competing phases, each relaxed within its symmetry and searched for lower magnetic states in small cells. Those phases were picked from lists of known and predicted crystals by earlier calculations and learned potentials' estimates, so one may have been missed. Unmeasured cells that seem to be only the host with a little of the guest weren't counted."], "on HSE06": ["Our DFT code then relaxed the perfect cell and seven of the defect's structures in HSE06, on the same lattice but without dispersion forces. The perfect cell's atoms hardly moved. The valence-band top is the perfect cell's highest level, moved by HSE06's step from its k-point to the true top, and the gap of 0.9 eV is HSE06's by our DFT code.", "At each structure's end our DFT code searched for a lower electronic state, with the net spin free. The atoms were held in that search, so it can miss a state that is lower only once they have moved. For the states that count it found none more than 0.03 eV lower.", "With r²SCAN+rVV10, VASP also relaxed the states that are stable or nearly so in a larger supercell, of 128 atoms whose images lie 17.3 Å apart, and corrected them likewise. That changed their energies by +0.11 eV at +1, +0.02 eV at 0, +0.03 eV at −1, +0.30 eV at −2 and +0.61 eV at −4. In that cell they and the perfect crystal were last relaxed with four k-points in place of one, which by itself changed their energies by up to 0.30 eV, except that a state with a trapped or a widely spread carrier kept one, and takes that change from a state without it. HSE06 wasn't run in that cell, and its energies at those charges are given the same changes. A still larger cell might move a level by up to as much again, either way. Any other charge takes the change of the nearest one that was repeated.", "As the Fermi level rises through the gap, the defect's charge goes from +2 to 0, then −2. (+2/0) lies 0.07 eV above the valence-band top and 0.81 eV below the conduction-band bottom. It takes more than one electron at once (negative U), and there the charge +1 lies 0.14 eV higher. (0/−2) lies 0.45 eV above the valence-band top and 0.43 eV below the conduction-band bottom. It takes more than one electron at once (negative U), and there the charge −1 lies 0.38 eV higher by a hydrogen-like estimate.", "Counting from the valence-band top, the study from r²SCAN+rVV10's energies, in the same gap, has (0/−2) at 0.43 eV.", "At a charge of +2, it has 2 Ga at 2.05 Å, where Sb had 4 Ga at 2.64 Å (of which 2 Ga are now 3.87 Å away), and lies 1.0 Å off the site. At a charge of 0, it has 2 Ga at 2.04 to 2.08 Å, where Sb had 4 Ga at 2.64 Å (of which 2 Ga are now 3.14 to 3.21 Å away), and lies 1.2 Å off the site. At a charge of −2, it has 2 Ga at 1.91 to 2.04 Å, where Sb had 4 Ga at 2.64 Å (of which 2 Ga are now 3.11 to 3.31 Å away), and lies 1.2 Å off the site, and one Ga atom has moved 2.5 Å towards the defect's site.", "At a charge of −4 it can rearrange, but the best such structure that was found misses being stable by 0.65 eV where it comes nearest: it has 1 Ga at 1.89 Å, where Sb had 4 Ga at 2.64 Å (of which 3 Ga are now 3.17 to 3.79 Å away), and lies 1.7 Å off the site, and one Ga atom has moved 2.9 Å towards the defect's site.", "The defect's own relaxation in HSE06 gained 0.00 eV at +2, 0.01 eV at +1, 0.01 eV at 0, 0.06 eV at −1, 0.03 eV at −2, 0.02 eV at −3 and 0.03 eV at −4.", "The following capture's numbers are only for information, and aren't settled, since one of its two states isn't counted as stable. At a charge of +2 the defect can capture an electron from the conduction-band bottom, which frees 0.67 eV. The atoms then move, by 5.1 amu^½ Å in mass-weighted distance, and give 0.28 eV to phonons, so the emission peaks at 0.40 eV. By the forces that set off that motion, the phonons' mean energy is 12 meV, and so the Huang–Rhys factor is 23. That makes the band 0.14 eV wide at half its height in the cold, and 0.29 eV at 300 K. The two states' parabolas cross 0.14 eV up, which is the classical barrier to capture without light. Any error in HSE06's gap passes into these energies. This capture is at the level (+2/+1), 0.21 eV above the valence-band top and 0.67 eV below the conduction-band bottom. That isn't among the levels above, since the state at a charge of +1 misses being stable by 0.14 eV where it comes nearest. In that state, with one unpaired electron and 46% of the atoms' spin on two Ga, it has 2 Ga at 2.04 to 2.07 Å, where Sb had 4 Ga at 2.64 Å (of which 2 Ga are now 3.48 Å away), and lies 1.0 Å off the site.", "That near the valence-band top, and at so high a charge, (+2/0) may not lie in the gap at all, given the error of the correction for the cell's size."], "on DD-RSH-CAM": ["Our DFT code then relaxed the perfect cell and seven of the defect's structures in DD-RSH-CAM, on the same lattice but without dispersion forces. The perfect cell's atoms hardly moved. The valence-band top is the perfect cell's highest level, moved by DD-RSH-CAM's step from its k-point to the true top, and the gap of 1.0 eV is DD-RSH-CAM's by our DFT code. DD-RSH-CAM's share of exact exchange falls from 100% at short range to 7% at long range, which is the inverse of the crystal's electronic permittivity, and is half way between at 0.4 Å.", "At each structure's end our DFT code searched for a lower electronic state, with the net spin free. The atoms were held in that search, so it can miss a state that is lower only once they have moved. For the states that count it found none more than 0.03 eV lower.", "With r²SCAN+rVV10, VASP also relaxed the states that are stable or nearly so in a larger supercell, of 128 atoms whose images lie 17.3 Å apart, and corrected them likewise. That changed their energies by +0.11 eV at +1, +0.02 eV at 0, +0.03 eV at −1, +0.30 eV at −2 and +0.61 eV at −4. In that cell they and the perfect crystal were last relaxed with four k-points in place of one, which by itself changed their energies by up to 0.30 eV, except that a state with a trapped or a widely spread carrier kept one, and takes that change from a state without it. DD-RSH-CAM wasn't run in that cell, and its energies at those charges are given the same changes. A still larger cell might move a level by up to as much again, either way. Any other charge takes the change of the nearest one that was repeated.", "As the Fermi level rises through the gap, the defect's charge goes from 0 to −2. (0/−2) lies 0.47 eV above the valence-band top and 0.55 eV below the conduction-band bottom. It takes more than one electron at once (negative U), and there the charge −1 lies 0.40 eV higher by a hydrogen-like estimate. No positive state was found to be stable in the gap (though the crossing (+2/0) lies only 0.08 eV inside the valence band).", "Counting from the valence-band top, the study from r²SCAN+rVV10's energies, in HSE06's gap of 0.9 eV, has (0/−2) at 0.43 eV. That puts (0/−2) 0.45 eV below HSE06's conduction-band bottom.", "At a charge of 0, it has 2 Ga at 1.99 to 2.03 Å, where Sb had 4 Ga at 2.64 Å (of which 2 Ga are now 3.19 Å away), and lies 1.2 Å off the site. At a charge of −2, it has 2 Ga at 1.90 to 2.02 Å, where Sb had 4 Ga at 2.64 Å (of which 2 Ga are now 3.10 to 3.30 Å away), and lies 1.2 Å off the site, and one Ga atom has moved 2.5 Å towards the defect's site.", "At a charge of +2 it can rearrange, but the best such structure that was found misses being stable by 0.15 eV where it comes nearest: it has 2 Ga at 2.04 Å, where Sb had 4 Ga at 2.64 Å (of which 2 Ga are now 3.81 Å away), and lies 1.0 Å off the site.", "The defect's own relaxation in DD-RSH-CAM gained 0.01 eV at +2, 0.02 eV at +1, 0.04 eV at 0, 0.06 eV at −1, 0.07 eV at −2, 0.05 eV at −3 and 0.07 eV at −4."]}, "run_times": ["HSE06 single point, with a search for lower states, in our DFT code, 2 runs (54 atoms): 541 to 1,188 s each on 8 vCPUs (AMD EPYC, Intel Xeon).", "HSE06 relaxation, with a search for lower states, in our DFT code, 8 runs (54 atoms): 673 to 2,588 s each on 8 vCPUs (AMD EPYC, Intel Xeon).", "HSE06 band edges of the host in our DFT code (2 atoms): 9 s on 16 vCPUs (Intel Xeon).", "DD-RSH-CAM single point, with a search for lower states, in our DFT code (54 atoms): 728 s on 8 vCPUs (AMD EPYC).", "DD-RSH-CAM relaxation, with a search for lower states, in our DFT code, 8 runs (54 atoms): 572 to 2,718 s each on 8 vCPUs (AMD EPYC, Intel Xeon).", "DD-RSH-CAM band edges of the host in our DFT code (2 atoms): 18 s on 16 vCPUs (Intel Xeon).", "HSE06 single point of a reference in our DFT code, 2 runs (2 atoms): 5 to 36 s each on 8 vCPUs (AMD EPYC).", "r²SCAN+rVV10 single point, with a search for lower states, in our DFT code, 3 runs (54 atoms): 57 to 214 s each on 8 vCPUs (AMD EPYC, Intel Xeon).", "r²SCAN+rVV10 single point of a reference in our DFT code, 2 runs (2 atoms): 4 to 14 s each on 8 vCPUs (AMD EPYC, Intel Xeon)."]}